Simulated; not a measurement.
{"formula": "InRuO4", "space_group": "P2_1/c", "property": "Mössbauer parameters", "of": {"nucleus": "99Ru"}, "method": {"name": "r²SCAN", "program": "dft", "known_error": "In our tests its isomer shifts missed 11 measured ones by 0.06 mm/s on average, of a range of 1.9."}, "notes": ["The parameters are for atoms at rest. Velocities are for the γ ray of 89.4 keV. The coupling is eQVzz, for the excited level's tabulated quadrupole moment Q of +231 mb (Stone, IAEA, INDC(NDS)-0833, 2021).", "The hyperfine field rests on the calculated magnetic order, leaves out its orbital and dipolar parts, which can be as large, and isn't given as a value. In our tests on two oxides, with parallel spins, it was 0.9 and 2.9 times the measured one.", "The isomer shift is against Ru metal, from the density at the nucleus by a straight line that is fitted to the measured shifts of 11 sites. Four of those are complex ions, which we calculated in salts of our own choice. We haven't compared this nucleus's calculated couplings with measured ones.", "Spin–orbit coupling is left out, which can move the gradients at and beside In. In our tests it moved some heavy elements' by next to nothing, and Bi's in Bi₂Se₃ by over half.", "The gradients are those of the magnetic state, whose order, uneven filling of the orbitals or slight distortion can give a site a gradient or an asymmetry that the structure's symmetry forbids.", "The gradient at Ru depends on how its open d shell is filled, which spin–orbit coupling, left out here, can change. In our tests on four salts of Fe with nearly degenerate d orbitals, the splittings were mostly 1.6 to 3 times too large.", "The remaining notes are on the crystal's structure and ground state.", "r²SCAN can choose the wrong magnetic order, or give one to a crystal that really has none."], "caution": "The crystal's structure or ground state is in some doubt; see the notes after the results.", "structure": {"cell": {"a": 5.678, "b": 4.74, "c": 5.579, "beta": 110.56}, "sites": [["In", "2a", 0, 0, 0], ["Ru", "2d", 0.5, 0, 0.5], ["O", "4e", 0.1721, 0.1656, 0.377], ["O", "4e", 0.3704, 0.7123, 0.679]], "relaxed_in": "r²SCAN", "starting_structure": "a calculated one from the Alexandria database"}, "values": {"sites": {"Ru": {"isomer_shift_mm_per_s": 0.04, "quadrupole_coupling_mm_per_s": -0.57, "Vzz_1e21_V_per_m2": -7.31, "asymmetry": 0.33, "Vzz_axis": "towards a neighbouring O", "contact_hyperfine_field_T": null}}}, "ground_state": {"method": "r²SCAN", "program": "dft", "energy_above_hull_meV_per_atom": 5, "magnetic_order": "antiferromagnetic"}, "notes_on_the_results": {"notes": ["At Ru the calculation gives a contact hyperfine field of size 47.3 T.", "By Löwdin's projections, Ru's d orbitals hold 5.92 electrons, and dxy + dx²−y² − (dxz + dyz)/2 − dz² is +0.04, with z along the axis of Vzz. These counts move charge from anions to cations, so they compare only between sites with like neighbours, and to about 0.03 electron. A positive imbalance makes Vzz more positive, but uneven p orbitals, which aren't counted, often outweigh it.", "The remaining notes are on the crystal's structure and ground state.", "Without a U, the gap in r²SCAN of a compound with moments on an open d shell can be several times too narrow.", "The ground state leaves out spin–orbit coupling, which is strong on Ru, and can change or remove the moments, and with them the order and any gap."]}, "run_times": {"this_property": ["r²SCAN single point with electric field gradients (24 atoms, 144 k-points, spin-polarised): 38 s on 16 vCPUs (AMD EPYC).", "r²SCAN single point (24 atoms, 144 k-points, spin-polarised): 43 s on 16 vCPUs (AMD EPYC).", "Together these used 22 vCPU-minutes."]}}